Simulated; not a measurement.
{"property": "capture of carriers at a defect's level", "host": "Hf₀.₅Zr₀.₅O₂ in hafnia's polar orthorhombic form, with Hf and Zr in alternate (001) planes", "formula": "HfZrO4", "space_group": "Pc", "defect": "Ga on a site of Hf next to Y on a site of Hf", "symbol": "Ga_Hf–Y_Hf", "level": "(+1/0)", "method": "Every value is calculated by DFT, and not measured, in our plane-wave PAW DFT code. Each is under its method's name: the screened hybrid HSE06; DD-r²SCAN, which is r²SCAN with a share of 1/ε∞ = 0.205 of unscreened exact exchange; the middle-range hybrid HISS; or plain r²SCAN, whose gap is too narrow. The cell has 144 sites, on r²SCAN's lattice, with one mean-value k-point and smooth cutoffs centred on 510 eV (HSE06 and HISS) and 540 eV (DD-r²SCAN and r²SCAN). Each charge's start came from a search of many sites, shapes and spins in r²SCAN and HSE06, on an earlier build. HSE06 relaxed those starts. To find two states that a downhill path joins, one charge's structure is then given the other charge and relaxed. Each method relaxed both states at those spins, and followed each along the line through the minima, with closed shells kept unpolarised. Lower electronic states were searched for at both minima's structures, and not at the other points. The points take a looser SCF tolerance than the default, which moved a test's energy by under 0.2 meV. Where the carrier leaves its orbital on the defect, the difference of the two curves is extended as a straight line. Levels have Kumagai and Oba's correction (Phys. Rev. B 89, 195205), and count from that method's own band edges. The ions beyond the cell are added, as a second vibration that a point charge displaces, to the relaxation energies, Huang–Rhys factors, light, barriers and cross-sections. Cross-sections follow Alkauskas, Yan and Van de Walle (Phys. Rev. B 90, 075202), on each method's anharmonic curves. All take HSE06's electron–phonon coupling with the bands within 26 meV of the edge, uncorrected for the cell's charge, and a point charge's Sommerfeld factor at HSE06's harmonic mean mass. That analysis is by our own code. There is no spin–orbit coupling, dispersion term, vibrational entropy or narrowing of the gap by vibrations.", "lab_check": {"result": "This kind missed most of the marks that were set before it was compared with measurements. Only its levels passed. The figures are HSE06's, mostly for Si, Ge and GaN, and no gate oxide or silicon nitride was checked.", "levels": "Passed in HSE06 and DD-r²SCAN, and missed in the other two. 55 of 57 were found, and missed by 0.13 eV on average (10% of the gap), and by up to 0.67. DD-r²SCAN's missed by 0.13, HISS's by 0.18 and r²SCAN's by 0.28. Differences within a host missed by 0.14 eV, which is 90% of their mean size, though those over 0.2 eV had the right sign in 93% of pairs. The only three in oxides (Ga₂O₃ and ZnO) were all about 0.4 eV too shallow (34 to 71% of their depth). HSE06's gaps of GaN and AlN are 8% too narrow, and the other hybrids' 5 to 16% too wide. Oxides' gaps may be further off.", "relaxation_energies": "Missed. 20 were too large by 0.17 eV on average (53% of the measured mean), as an offset and not a factor, and the other hybrids' were larger still. In GaN about 0.07 eV of that comes from how the measured ones are defined. Changes within a host were good to 28%, and those over 0.1 eV had the right sign in 96% of pairs. Ten phonon energies were 37% too low, largely as they leave out the ions beyond the cell.", "light": "Missed. All 16 energies were too low, by 0.45 eV on average (17%; DD-r²SCAN's missed by 12% and HISS's by 11%) and by up to 1.3 in ZnO, though changes over 0.2 eV within a host all had the right sign. Ten widths in GaN were within 11% on average, but their order was unreliable.", "cross_sections": "Missed badly. 30 of 44 got a value. The 16 that release under three times their relaxation energy were off by a median factor of 10, and by up to 10⁵. The other 14 were off by a median factor of about 6,000, and by up to 10¹⁰ or more, nearly all too low, as were all 7 at attractive centres.", "barriers": "Missed. The cross-sections' own had a value for only 11, which missed by 0.02 eV on average, or as much as their size. Of the 16 classical barriers on the curves, 8 were under 0.1 eV, and the rest were 0.12 to 2.3 eV. So a high barrier or a small cross-section here doesn't show that the real capture is slow."}, "known_error": "A random sample, of 69 levels of 25 defects, was repeated in HSE06 in a cell about twice as large, at one k-point. In gaps over 2 eV the levels moved by 0.3% of the gap on average, the relaxation energies by 1.5% of their mean and the barriers by 5% of theirs. In narrower gaps those were 1.3%, 7% and 27%, the last mostly in a few cases. Cross-sections typically moved under twofold, but at worst by over 10⁵ (in Ge). By the later, fuller set of those repeats, about one in nine distances between the minima, and one in seven Huang–Rhys factors, moved by 10% or more. Searching 26 crossings in all coordinates changed their barriers by about 20% of their mean, and lowered 5 by over 0.1 eV. In a small cell, VASP's HSE06 repeated 172 sums of the two relaxation energies to 0.3% of their mean in the wider gaps, and to 0.5% in the narrower. In one more it ended in another electronic state, and was 55% higher. A barrier that rests on an extended curve is rough. Searching 61 defects again, with three times the random moves, found a lower state at 7 of their 183 stable charges (4%).", "definitions": "Q is the mass-weighted distance along the straight line from the higher charge's minimum (x = 0) to the lower's (x = 1). A charge's relaxation energy is its energy at the other's structure above its own minimum. Its phonon energy is from the cell's curvature along Q about that minimum, and its Huang–Rhys factor counts the phonons in its relaxation. A barrier on the curves is the least classical energy at which the two states meet, with the carrier at its band's edge. Tunnelling or a crossing off the line can make a real activation energy far lower, and a repulsive centre's field adds to it. Marcus's is (released − λ)²/4λ, for the mean relaxation energy λ, where the two are within twofold. A capture is inverted if it releases more than the final charge's relaxation energy. Light's energies are vertical ones, between the level and that band's edge. They're given where they lie in the gap and both charges keep the carrier on the defect, and don't show that it glows. A width is at half height, for a Gaussian. It takes one vibration along the line for all those in the cell, and so is narrower than they would give wherever soft and stiff ones both take part. A cross-section is for direct capture by many phonons alone, into one final structure, and is the coefficient over √(3kT/m), with the density-of-states mass. It leaves out capture through excited or hydrogen-like states, other vibrations, Auger capture and light, so a real one can be far larger. The carrier is taken to be in its band, though many oxides trap holes by themselves. A host's atom between the sites, with an empty site beside it, has sometimes just swung aside by about 1 Å, with its bonds whole. A small v is a vacancy.", "notes_with_values_in_HSE06_unless_they_name_another_method": ["In this host HSE06 traps a hole with no defect, about 0.35 eV from its band's edge. So a defect binds one only by as much as its level is deeper than that.", "Some of these results are doubtful; see the notes after them."], "band_gap_eV": {"HSE06": 5.62, "DD-r²SCAN": 6.33, "HISS": 6.49, "r²SCAN": 4.47}, "level_above_valence_band_eV": {"HSE06": 0.94, "DD-r²SCAN": 1.3, "HISS": 1.4, "r²SCAN": 0.3}, "distance_between_the_minima_u½Å": {"HSE06": 3.7, "DD-r²SCAN": 3.74, "HISS": 3.83, "r²SCAN": 3.42}, "longest_move_of_an_atom_Å": {"HSE06": 0.44, "DD-r²SCAN": 0.43, "HISS": 0.42, "r²SCAN": 0.4}, "part_of_each_relaxation_energy_from_ions_beyond_the_cell_eV": 0.29, "states": [{"charge": 1, "net_spin_μB": 1, "structure_in_HSE06": "One Ga lies 0.46 Å from a 7-fold site of Hf, with 5 O at 1.84 to 2.01 Å. One Y lies on a 7-fold site of Hf, with 8 O at 2.16 to 3.06 Å. Those two atoms are 3.71 Å apart. Of the host's other atoms, these have drawn together: O–O from 2.53 to 1.45 Å. Of the host's other atoms, these have drawn apart: O–Zr from 2.03 to 3.17 Å.", "relaxation_is_a_rough_one_from_an_extended_curve_in": "HSE06, DD-r²SCAN and r²SCAN", "relaxation_energy_eV": {"HSE06": 1.28, "DD-r²SCAN": 1.37, "HISS": 1.49, "r²SCAN": 1.05}, "phonon_energy_meV": {"HSE06": 29, "DD-r²SCAN": 29, "HISS": 30, "r²SCAN": 26}, "Huang_Rhys_factor": {"HSE06": 38.0, "DD-r²SCAN": 40.0, "HISS": 44.0, "r²SCAN": 33.0}}, {"charge": 0, "net_spin_μB": 0, "structure_in_HSE06": "One Ga lies 0.42 Å from a 7-fold site of Hf, with 5 O at 1.84 to 2.02 Å. One Y lies on a 7-fold site of Hf, with 8 O at 2.16 to 3.06 Å. Those two atoms are 3.70 Å apart. Of the host's other atoms, these have drawn together: O–O from 2.53 to 1.45 Å and Zr–O from 3.23 to 2.71 Å. Of the host's other atoms, these have drawn apart: O–Zr from 2.03 to 3.18 Å.", "relaxation_energy_eV": {"HSE06": 1.69, "DD-r²SCAN": 1.7, "HISS": 1.77, "r²SCAN": 1.43}, "phonon_energy_meV": {"HSE06": 27, "DD-r²SCAN": 27, "HISS": 27, "r²SCAN": 27}, "Huang_Rhys_factor": {"HSE06": 55.0, "DD-r²SCAN": 56.0, "HISS": 57.0, "r²SCAN": 46.0}}], "electron_capture": {"reaction": "Ga_Hf–Y_Hf(+1) + e⁻ → Ga_Hf–Y_Hf(0)", "centre": "attractive", "energy_released_eV": {"HSE06": 4.68, "DD-r²SCAN": 5.03, "HISS": 5.1, "r²SCAN": 4.17}, "barrier_rests_on_an_extended_curve_in": "r²SCAN", "Marcus's_barrier_eV": {"HSE06": 1.72, "DD-r²SCAN": 1.99, "HISS": 1.84, "r²SCAN": 1.74}, "emitted_light_eV": {"HSE06": 2.99, "DD-r²SCAN": 3.33, "HISS": 3.33, "r²SCAN": 2.74}, "its_width_at_0_K_eV": {"HSE06": 0.64, "DD-r²SCAN": 0.63, "HISS": 0.63, "r²SCAN": 0.6}, "doubts_on_the_cross_section": "An attractive centre often captures much faster through its hydrogen-like states.", "direct_multiphonon_cross_section_at_300_K_cm²": {"HSE06": "under 1e-24", "DD-r²SCAN": "under 1e-24", "HISS": "under 1e-24", "r²SCAN": "under 1e-24"}, "in_HSE06": {"coupling_eV_per_u½Å": 0.013, "coupling_taken_at": "Ga_Hf–Y_Hf(+1)", "Sommerfeld_factor_at_300_K": 9.2}}, "hole_capture": {"reaction": "Ga_Hf–Y_Hf(0) + h⁺ → Ga_Hf–Y_Hf(+1)", "centre": "neutral", "energy_released_eV": {"HSE06": 0.94, "DD-r²SCAN": 1.3, "HISS": 1.4, "r²SCAN": 0.3}, "barrier_rests_on_an_extended_curve_in": "HSE06, DD-r²SCAN and r²SCAN", "barrier_on_the_curves_eV": {"HSE06": 0.03, "DD-r²SCAN": 0.0, "HISS": 0.0}, "Marcus's_barrier_eV": {"HSE06": 0.05, "DD-r²SCAN": 0.01, "HISS": 0.01, "r²SCAN": 0.18}, "absorbed_light_that_frees_the_carrier_eV": {"HSE06": 2.63, "DD-r²SCAN": 3.01, "HISS": 3.17, "r²SCAN": 1.73}, "doubts_on_the_cross_section": "A value over 1.7e-14 cm² passes what s-wave scattering allows at 300 K, so it only shows that the capture is very fast.", "direct_multiphonon_cross_section_at_300_K_cm²": {"HSE06": 1.3e-14, "DD-r²SCAN": 3.5e-14, "HISS": 3.6e-14, "r²SCAN": 1.2e-16}, "its_range_among_the_hybrids_in_decades": 0.4, "in_HSE06": {"coupling_eV_per_u½Å": 0.029, "coupling_taken_at": "Ga_Hf–Y_Hf(+1)", "Sommerfeld_factor_at_300_K": 1.0, "coefficient_at_300_K_cm³_per_s": 9.3e-08, "cross_section_cm²": {"150 K": 1.6e-14, "450 K": 1.1e-14}, "its_activation_energy_near_300_K_eV": -0.01}}, "agreement_between_methods": {"the_level_lies": {"in the gap's lower half": "HSE06, DD-r²SCAN, HISS and r²SCAN"}, "the_lower_barrier_on_the_curves_is": {"the hole's": "HSE06, DD-r²SCAN, HISS and r²SCAN"}, "the_electron's_capture_is": {"inverted": "HSE06, DD-r²SCAN, HISS and r²SCAN"}, "the_hole's_capture_is": {"not inverted": "HSE06, DD-r²SCAN, HISS and r²SCAN"}, "range_of_λ_among_the_hybrids_as_percent_of_its_mean": 9}, "atoms_in_HSE06": {"orbital_that_takes_the_carrier": "By Löwdin's projections at x = 0.5 and one k-point, which can make like atoms differ, it has 46% on O12 (mostly p) and 32% on O15 (mostly p), and 7% on the half of the atoms that is furthest from the defect.", "bonds_and_near_distances_that_change_most_Å_from_+1_to_0": ["O12–Zr2 3.290 → 2.802", "O12–O15 2.24 → 2.71", "Zr1–O14 2.235 → 2.389", "Hf1–O16 2.147 → 2.272", "Zr1–O12 2.086 → 1.996", "Zr3–O15 2.219 → 2.142", "O13–Hf1 2.209 → 2.283"], "columns": "atom | place at x = 0, in Å from the defect's middle | move to x = 1, in Å | moments at x = 0 and 1, in μB | Bader charges likewise", "nearest_atoms": ["Ga1 | -1.49 1.11 -0.11 | 0.04 0.03 0.00 | 0.00 0.00 | 2.03 2.04", "Y1 | 1.49 -1.11 0.11 | 0.00 0.00 0.00 | 0.00 0.00 | 2.29 2.28", "O1 | -1.89 2.83 -0.61 | -0.09 -0.01 0.01 | 0.01 0.00 | -1.36 -1.35", "O2 | -0.21 0.10 -1.13 | -0.02 -0.05 0.02 | 0.01 0.00 | -1.38 -1.38", "O3 | -2.48 0.20 1.29 | 0.02 0.01 0.00 | 0.00 0.00 | -1.37 -1.37", "O4 | -2.82 0.15 -1.22 | 0.00 0.00 0.00 | 0.00 0.00 | -1.37 -1.37", "O5 | -0.26 1.46 1.44 | 0.02 -0.01 0.02 | 0.01 0.00 | -0.71 -0.72", "O6 | 0.55 -2.84 -0.77 | 0.01 -0.01 0.01 | 0.00 0.00 | -1.38 -1.38", "O7 | 2.67 0.28 -1.22 | -0.04 0.05 0.02 | 0.00 0.00 | -1.40 -1.41", "O8 | 2.10 -2.13 2.04 | 0.01 0.00 -0.01 | 0.00 0.00 | -1.36 -1.36", "O9 | 3.32 -2.20 -0.70 | -0.01 0.01 -0.01 | 0.00 0.00 | -1.37 -1.38", "O10 | 0.13 0.07 1.57 | 0.02 -0.01 0.02 | 0.00 0.00 | -0.77 -0.77", "O11 | 2.85 0.28 1.45 | 0.01 0.01 0.01 | 0.00 0.00 | -1.39 -1.39", "O12 | 1.05 2.39 -0.79 | -0.40 0.12 -0.14 | 0.57 0.00 | -0.96 -1.32", "Zr1 | 1.27 1.21 -2.50 | -0.07 0.08 0.08 | 0.01 0.00 | 2.74 2.74", "Zr2 | -1.39 3.87 -2.42 | 0.04 -0.03 0.06 | 0.00 0.00 | 2.75 2.75", "O13 | -0.04 4.93 -1.14 | -0.04 0.09 -0.02 | 0.00 0.00 | -1.39 -1.38", "Hf1 | 1.54 4.08 0.15 | -0.02 -0.14 -0.08 | 0.00 0.00 | 2.76 2.76", "O14 | 2.81 0.19 -3.75 | 0.02 -0.01 0.00 | 0.00 0.00 | -1.39 -1.39", "Zr3 | 3.84 3.95 -2.48 | 0.00 -0.02 0.04 | 0.00 0.00 | 2.74 2.74", "O16 | 2.78 5.33 1.38 | -0.01 -0.01 0.00 | 0.00 0.00 | -1.39 -1.39"]}, "curves_in_HSE06": {"columns": "x | Q in u½Å | the cell's energy in eV above its own minimum, of Ga_Hf–Y_Hf(+1) | of Ga_Hf–Y_Hf(0). Brackets mark a point that the curve leaves out, as one charge's electrons are changing their state there or before it, and a dash one that wasn't obtained.", "points": ["-0.89 | -3.30 | 1.426 | 5.796", "-0.61 | -2.27 | 0.627 | 4.080", "-0.34 | -1.25 | 0.177 | 2.681", "0.00 | 0.00 | 0.000 | 1.404", "0.25 | 0.92 | 0.080 | 0.755", "0.50 | 1.85 | 0.291 | 0.322", "0.75 | 2.77 | 0.589 | 0.078", "1.00 | 3.70 | (0.912) | 0.000", "1.33 | 4.93 | (1.141) | 0.132", "1.71 | 6.33 | – | 0.604", "2.08 | 7.68 | – | 1.428", "2.43 | 8.97 | – | 2.654"]}, "host_crystal": {"primitive_cell_Å": ["0.0000 5.0511 0.0000", "-0.0077 0.0000 5.0781", "5.2654 0.0000 -0.0080"], "supercell_matrix": [[-2, 1, -1], [1, -2, -1], [-1, -2, 1]], "nearest_image_Å": 12.5, "means_over_directions_in_r²SCAN": {"optical_permittivity": 4.88, "static_permittivity": 23.6, "mean_longitudinal_optical_phonon_meV": 83}, "masses_of_one_band_and_valley_in_HSE06": {"electron": {"density_of_states": 1.8, "harmonic_mean": 1.8}, "hole": {"density_of_states": 2.5, "harmonic_mean": 1.7}}}, "notes_on_the_results": {"notes_with_values_in_HSE06_unless_they_name_another_method": ["Ga_Hf–Y_Hf(+1) is never the lowest charge (a negative U), by at least 0.12 eV: +2 and 0 are equal at 0.38 eV from the valence band's edge.", "The search for starts, in HSE06 or r²SCAN, met a state well under its own lowest Ga_Hf–Y_Hf(+1), at this charge or another, in which the host had rearranged further or another defect had formed. That state wasn't taken as a start.", "This Ga_Hf–Y_Hf(0) lies 0.68 eV above the lowest that was found at that charge, and so is metastable. The level between the two charges' lowest states is at 0.26 eV from the valence band's edge.", "The search for starts, in HSE06 or r²SCAN, met a state well under its own lowest Ga_Hf–Y_Hf(0), at this charge or another, in which the host had rearranged further or another defect had formed. That state wasn't taken as a start."]}, "run_times": ["HSE06 relaxation and search for lower electronic states in our DFT code, 3 runs (144 atoms): 30 to 36 s each on one H100.", "HSE06 in our DFT code: both charges' relaxations, the points of both curves, and the searches for lower electronic states (144 atoms): 235 s on one H100.", "HSE06 relaxation of the perfect supercell, and band edges in the primitive cell, in our DFT code (144 atoms): 24 s on one H200.", "HSE06 electron–phonon couplings with the band edges in our DFT code (144 atoms): 150 s on one H100.", "DD-r²SCAN in our DFT code: both charges' relaxations, the points of both curves, and the searches for lower electronic states (144 atoms): 265 s on one H100.", "DD-r²SCAN relaxation of the perfect supercell, and band edges in the primitive cell, in our DFT code (144 atoms): 24 s on one H200.", "HISS in our DFT code: both charges' relaxations, the points of both curves, and the searches for lower electronic states (144 atoms): 361 s on one H100.", "HISS relaxation of the perfect supercell, and band edges in the primitive cell, in our DFT code (144 atoms): 34 s on one H200.", "r²SCAN in our DFT code: both charges' relaxations, the points of both curves, and the searches for lower electronic states (144 atoms): 821 s on 32 vCPUs (Intel Xeon 6975P-C).", "r²SCAN relaxation of the perfect supercell, and band edges in the primitive cell, in our DFT code (144 atoms): 17 s on 32 vCPUs (AMD EPYC)."]}